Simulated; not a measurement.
{"formula": "BiCuO2", "space_group": "P6_3/mmc", "property": "refractive index and optical absorption", "method": {"name": "r²SCAN with spin–orbit coupling, by independent particles, with the shift that would give HSE06's gap without the coupling, and without excitons, local fields or phonons", "program": "dft", "known_error": "In our tests it missed 15 measured gaps of compounds of Tl, Pb or Bi by 0.4 eV on average, mostly too low, and eight refractive indices were 4% too high."}, "notes": ["Each transition is smeared by 0.1 eV, which limits how well an onset is placed.", "The remaining notes are on the crystal's structure and ground state.", "r²SCAN binds monovalent Cu in oxides too weakly against divalent Cu and the metal, by about 0.1 eV for each Cu atom in our test against measurement. So it makes Cu₂O unstable against CuO and Cu, though the real one is stable.", "r²SCAN puts Cu's and Ag's filled d levels too high, so such a compound's gap is typically 0.8 to 1.5 eV too narrow, and can close.", "With spin–orbit coupling a gap in r²SCAN is usually too narrow, so it needn't be nearer the real one than the gap without."], "caution": "The crystal's structure or ground state is in some doubt; see the notes after the results.", "values": {"refractive_index_at_long_wavelengths": 2.45, "electronic_permittivity": 6.0, "refractive_index_at_589_nm": 2.69, "refractive_index_at_589_nm_by_polarisation": {"across c": 2.77, "along c": 2.52}, "birefringence_at_long_wavelengths": 0.166, "birefringence_at_589_nm": 0.247, "abbe_number": null, "onset_of_direct_absorption_at_1_per_μm_eV": 2.33, "onset_above_band_gap_eV": 1.22, "onset_of_direct_absorption_at_10_per_μm_eV": 3.08, "direct_absorption_at_589_nm_per_μm": 0, "efficiency_of_an_ideal_solar_cell_0.5_μm_thick_by_direct_absorption_percent": 6.0}, "structure": {"cell": {"a": 3.721, "c": 11.479}, "sites": [["Bi", "2a", 0, 0, 0], ["Cu", "2c", "1/3", "2/3", 0.25], ["O", "4f", "1/3", "2/3", 0.0931]], "relaxed_in": "r²SCAN", "starting_structure": "a calculated one from the Alexandria database"}, "ground_state": {"method": "r²SCAN", "program": "dft", "energy_above_hull_meV_per_atom": 142, "magnetic_order": "none"}, "notes_on_the_results": {"notes": ["Every transition is moved up by 1.08 eV, which without the coupling would make the least direct gap 2.64 eV, as in HSE06. The coupling narrows r²SCAN's least direct gap by 0.38 eV, to 1.17 eV, which the shift makes 2.25 eV. It narrows r²SCAN's band gap by 0.37 eV, and the same change turns the 1.48 eV in HSE06 into 1.11 eV.", "Some polarisation reaches 1 per μm at 2.30 eV, and at 2.48 eV all of them do, a spread of 0.18 eV. By axis, it is first reached at 2.30 eV across c and 2.48 eV along c.", "Up to 9 eV, the mean ε₂, smoothed by 0.1 eV, has peaks of 6.2 at 3.8 eV, 7.7 at 5.2 eV, 7.4 at 6.3 eV and 4.9 at 7.9 eV.", "The mean index rises by 0.2390 from 656 to 486 nm, for an Abbe number of 7.1, which doesn't count, since the crystal absorbs at or near those wavelengths.", "Sunlight (AM1.5G) offers 44.1 mA/cm² above the band gap of 1.11 eV, of which a film 500 nm thick on a mirror, with no reflection at its front, absorbs 8.5 by direct transitions. With only the radiative loss of a perfect absorber with that gap, a film's efficiency would be 6.0%. With so indirect a gap a real film also absorbs with a phonon's help, as silicon does, and could be far more efficient.", "Without the coupling, by the same functional and shift, absorption would reach 1 per μm at 2.70 eV, which is 1.22 eV above its band gap of 1.48 eV; the spread between polarisations would be 0.54 eV; the index at 589 nm would be 2.52; a film's efficiency would be 4.0%.", "The remaining notes are on the crystal's structure and ground state.", "Another structure of this formula, one from the Materials Project in space group P2_1/m, lies 92 meV per atom below the crystal."]}, "run_times": {"this_property": ["r²SCAN single point (8 atoms, 72 k-points): 5 s on 4 vCPUs (AMD EPYC).", "HSE06 single point with band energies (8 atoms, 147 k-points, bands at 6 k-points): 13 s on 16 vCPUs (AMD EPYC).", "r²SCAN+SOC single point with band energies (8 atoms, 147 k-points, with a search for the band edges over many further k-points): 8 s on 16 vCPUs (AMD EPYC).", "r²SCAN+SOC single point with independent-particle optics (8 atoms, 243 k-points, 30,375-point k-mesh for the optics, 150 bands): 9.9 min on 16 vCPUs (AMD EPYC).", "r²SCAN single point with independent-particle optics (8 atoms, 243 k-points, 30,375-point k-mesh for the optics, 75 bands): 67 s on 16 vCPUs (AMD EPYC).", "r²SCAN single point with independent-particle optics (8 atoms, 300 k-points, 75 bands, k·p interpolation between the k-points): 34 s on 4 vCPUs (AMD EPYC).", "Together these used 3.1 vCPU-hours."]}}